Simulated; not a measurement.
{"formula": "C12H28Cl2CuN4O2", "space_group": "P-1", "property": "orbital make-up of the electronic states", "method": {"name": "r²SCAN+rVV10, with Löwdin's projections of the states", "program": "our DFT code", "known_error": "In our tests on 61 crystals, our DFT code and VASP agreed within 0.05 eV on a centre and 1 point on a share nine times in ten, but another choice of orbitals often changes a share by 10 to 60% of itself, and typically moves a centre by 0.1 eV, or by 0.3 for an early metal's d and 0.7 for a metal's p."}, "notes": ["Our DFT code projects the states on free atoms' orbitals, made orthogonal by Löwdin's method, and our own script averages over energy, so counts and shares are approximate.", "A shell's centre is the mean energy of the middle 80% of its filled states, over all its element's atoms, and its marks are the means around their 10% and 90% points. Its count includes its share of the bonds, so a formally empty shell has one too.", "What a shell has below the lowest energy that is counted, as in the 2s bands of N, O and F, is left out, so its count can be short.", "Energies are from the valence-band top, and states are counted down to −12 eV. A shell may have gaps between its marks, so its centre is a mean and needn't be a level. Weight in a distant band can pull a mark far out, and the centre too.", "The shares of the highest filled and the lowest empty state are means over any states that are degenerate with them. Those within 0.3 eV can differ, since a flatter band nearby can outweigh that state.", "The rest of the states lies in shells that aren't named, such as most elements' outer s, or in no orbital, as between the atoms. Most metals' empty p shells aren't projected on, so their neighbours' counts and shares take in part of that weight.", "The remaining notes are on the crystal's structure and ground state.", "r²SCAN binds monovalent Cu in halides too weakly against divalent Cu and the metal, by 0.3 to 0.5 eV for each Cu atom in our tests against measurement. So it makes the real CuCl, CuBr and CuI unstable, and halides with less Cu too stable.", "Without a U, the gap in r²SCAN+rVV10 of a compound with moments on an open d shell can be several times too narrow.", "r²SCAN+rVV10 can choose the wrong magnetic order, or give one to a crystal that really has none."], "values": {"filled_shells": {"N 2p": {"electrons_per_atom": 3.7, "centre_eV": -5.47, "lower_mark_eV": -9.0, "upper_mark_eV": -1.0}, "H 1s": {"electrons_per_atom": 0.7, "centre_eV": -5.87, "lower_mark_eV": -9.7, "upper_mark_eV": -2.7}, "Cu 3d": {"electrons_per_atom": 9.3, "centre_eV": -2.29, "lower_mark_eV": -4.0, "upper_mark_eV": -0.8}, "C 2p": {"electrons_per_atom": 2.8, "centre_eV": -5.95, "lower_mark_eV": -8.8, "upper_mark_eV": -3.3}, "O 2p": {"electrons_per_atom": 4.2, "centre_eV": -4.38, "lower_mark_eV": -7.9, "upper_mark_eV": -1.6}, "Cl 3p": {"electrons_per_atom": 5.7, "centre_eV": -2.1, "lower_mark_eV": -3.6, "upper_mark_eV": -1.2}}, "shares_within_0.3_eV_of_the_valence_band_top_percent": {"N 2p": 40, "Cu 3d": 30, "H 1s": 10, "Cl 3p": 8, "C 2p": 4, "O 2p": 1, "the rest": 6}, "shares_within_0.3_eV_of_the_conduction_band_bottom_percent": {"Cu 3d": 54, "Cl 3p": 20, "N 2p": 16, "H 1s": 2, "C 2p": 1, "the rest": 7}, "shares_of_the_highest_filled_state_percent": {"N 2p": 40, "Cu 3d": 30, "H 1s": 10, "Cl 3p": 9, "C 2p": 5, "O 2p": 1, "the rest": 6}, "shares_of_the_lowest_empty_state_percent": {"Cu 3d": 54, "Cl 3p": 19, "N 2p": 16, "H 1s": 2, "C 2p": 1, "the rest": 7}}, "structure": {"cell": {"a": 6.443, "b": 7.712, "c": 8.575, "alpha": 95.85, "beta": 108.44, "gamma": 96.41}, "sites": [["N", "2i", 0.1659, 0.1492, 0.8922], ["N", "2i", 0.2283, 0.2554, 0.2488], ["H", "2i", 0.0463, 0.6159, 0.8368], ["H", "2i", 0.0743, 0.1511, 0.7715], ["H", "2i", 0.0805, 0.3904, 0.961], ["H", "2i", 0.1508, 0.8355, 0.6827], ["H", "2i", 0.1545, 0.6212, 0.5853], ["H", "2i", 0.1651, 0.5021, 0.343], ["H", "2i", 0.1515, 0.014, 0.4471], ["H", "2i", 0.3067, 0.0988, 0.8933], ["H", "2i", 0.3321, 0.4087, 0.9178], ["H", "2i", 0.3607, 0.1291, 0.6312], ["H", "2i", 0.4318, 0.4748, 0.2153], ["H", "2i", 0.4851, 0.3409, 0.4788], ["H", "2i", 0.4786, 0.1245, 0.3806], ["H", "2i", 0.4992, 0.2633, 0.1661], ["Cu", "1a", 0, 0, 0], ["C", "2i", 0.0476, 0.7106, 0.6139], ["C", "2i", 0.0755, 0.3699, 0.2809], ["C", "2i", 0.2316, 0.3332, 0.9766], ["C", "2i", 0.2464, 0.1436, 0.5101], ["C", "2i", 0.3616, 0.3372, 0.158], ["C", "2i", 0.3754, 0.2191, 0.4068], ["O", "2i", 0.0994, 0.2581, 0.5405], ["Cl", "2i", 0.3041, 0.8441, 0.0963]], "relaxed_in": "r²SCAN+rVV10", "starting_structure": "a measured one from the Crystallography Open Database"}, "ground_state": {"method": "r²SCAN+rVV10", "program": "our DFT code", "energy_above_hull_meV_per_atom": 163, "magnetic_order": "antiferromagnetic"}, "notes_on_the_results": {"notes": ["The remaining notes are on the crystal's structure and ground state.", "Its volume ends 7% smaller than in the measured structure from which it began. The calculation leaves out thermal and zero-point expansion."]}, "run_times": {"this_property": ["Our DFT code, r²SCAN+rVV10 single point with density of states (98 atoms, 36 k-points, 280-point k-mesh for the density of states, spin-polarised): 8.4 min on 16 vCPUs (AMD EPYC)."]}}